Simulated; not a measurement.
{"material": "amorphous SiO₂/largely crystalline HfO₂ with an oxide layer of 50% Hg and 50% Yb", "family": "dipole layers between amorphous silica and largely crystalline hafnia", "design": {"dopant": "Yb", "codopant": "Hg", "share": 50}, "added_cations_1e14_per_cm2": {"Hg": 3.63, "Yb": 3.63}, "method": "Learned potentials made this structure. NEP89 quenched the two films, and PET-MAD relaxed them, and then, with every mass set to 25 u, melted the middle of the stack at 5000 K, held it at 3200 K for 4.5 ps, cooled it to 1400 K in 9 ps and then to 100 K, and relaxed it. r²SCAN in VASP at 420 eV (PAW, Γ point, dipole correction) then relaxed it for up to 12 steps, towards 0.12 eV/Å. Atoms tagged 0 stayed where the potentials put them, and those tagged 2 moved as one body. A threshold shift is the vacuum step of a blank, which is the same stack with a layer of HfO₂, less this stack's. The learned potential is poor for open 4f shells, so it melted Lu in place of Yb, and only the DFT relaxation tells the two apart. There Yb is trivalent, with its 4f electrons held in the core, so their levels are left out of the gap. Our DFT code has no PAW file of Eu, Gd or Yb with 4f in the core, so VASP calculated these cells. The undoped ones are our DFT code's.", "check_against_measurements": "This method missed its check: for six elements, differences between mean shifts were 0.32 V off, where 0.25 was allowed and predicting no change gives 0.44. That supports a large change's direction, and not its size. The other quantities are unchecked. No measured shift was compared for Hg. No measured shift was compared for Yb.", "limits": "There is no silicon channel, gate metal or fixed charge, and the layer was put at the interface by hand. The potentials have no explicit long-range electrostatics. PET-MAD's energies favour large dipoles more than r²SCAN's do, so it probably exaggerates differences between layers. The slab's free faces can set its gap. The melt's height is fixed by an assumed volume for each oxide, which the added thickness mostly repeats.", "note": "This is one small glass. Its step scatters from glass to glass by 0.6 to 1.2 V, depending on the layer, so only the mean of many is a prediction. A state's shares are of its weight inside VASP's PAW spheres, and another division would give other shares.", "zero_of_the_shifts": "The blank only adds HfO₂ to HfO₂, which should shift nothing, yet its vacuum step lies 0.26 ± 0.05 V from that of the stack with no layer, for an unknown cause. So the zero of these shifts is unsure by about that much, and those from the blank were mostly more negative than the measured ones.", "r2SCAN": {"vacuum_step_hafnia_less_silica_eV": -0.546, "slab_gap_eV": 2.946, "highest_filled_state_shares": {"Si": 0.0, "O": 0.88, "Hf": 0.05, "Yb": 0.0, "Hg": 0.07}, "lowest_empty_state_shares": {"Si": 0.03, "O": 0.41, "Hf": 0.02, "Yb": 0.03, "Hg": 0.51}, "threshold_shift_V": -0.075, "largest_force_left_eV_per_angstrom": 0.306, "dopants": {"Hg": {"effective_coordination_number": 2.54, "oxygen_bond_angstrom": 2.103, "share_of_its_oxygens_on_Si": 0.92, "share_of_its_oxygens_on_Hf": 0.33}, "Yb": {"effective_coordination_number": 4.78, "oxygen_bond_angstrom": 2.176, "share_of_its_oxygens_on_Si": 0.68, "share_of_its_oxygens_on_Hf": 0.42}}, "Si_O_Si_bridges": 36, "oxygens_on_one_Si": 24, "O_O_bonds": 0}, "structure_from_the_learned_potentials": {"cell_angstrom": [10.5, 10.5, 29.0], "elements": "Si O O Si Si O O O O Si O O O Si O Si O Si O O O O Si O Si Si Si Si O O Si O O O Si Si Si Si O O O O Si O O O Si O O O O O O O O Si O O O O O O O O O Si O Si O Si O Si O O O Hf O O Hf O Hf Hf Hf O O Hf Hf O Hf O O O Hf O Hf O O O O O Hf Hf O O Hf O Hf O O O O O O Hf Hf O O Hf O O O O O Hf O Hf O O O Hf O Hf O O O Hf Hf O O Hf O O O O O Yb O O Hg O O O Hg O O Yb O Yb Yb Hg Hg O", "tags": "011110101110101011011100011100110011010010000101001111111101111000100001212211212121211222211211112122212211112111122122121122222212211212112121111111111111111111", "positions_angstrom": [[6.169, 8.598, 8.415], [0.587, 9.892, 11.477], [9.934, 1.607, 12.055], [9.648, 0.153, 11.413], [1.379, 10.322, 15.286], [3.147, 6.063, 6.656], [7.975, 5.198, 11.098], [7.966, 6.501, 5.913], [5.279, 8.402, 9.804], [9.957, 5.015, 13.568], [9.084, 4.37, 14.716], [3.481, 0.656, 8.076], [0.172, 4.17, 18.414], [1.668, 5.991, 7.346], [9.486, 6.442, 12.863], [1.436, 3.488, 6.047], [8.37, 5.855, 16.83], [1.306, 8.911, 10.43], [7.749, 8.847, 8.606], [7.557, 0.752, 16.286], [5.03, 0.614, 10.149], [1.661, 7.496, 11.201], [9.06, 3.06, 6.393], [9.16, 4.525, 7.037], [2.323, 1.757, 8.263], [3.53, 3.805, 10.434], [9.061, 2.871, 11.432], [1.513, 6.113, 10.341], [2.502, 4.258, 5.034], [5.231, 5.897, 5.256], [9.118, 8.1, 9.143], [10.463, 5.732, 10.427], [0.892, 1.212, 8.785], [1.892, 6.64, 8.826], [9.166, 6.24, 11.265], [9.498, 6.988, 16.486], [6.396, 6.218, 6.4], [3.959, 5.095, 15.624], [6.425, 4.864, 7.337], [9.197, 1.808, 7.426], [9.805, 3.997, 12.3], [5.918, 7.503, 7.256], [6.14, 3.351, 6.76], [2.119, 2.193, 6.711], [5.834, 2.175, 7.83], [2.817, 2.784, 9.383], [3.899, 4.96, 5.683], [3.942, 5.988, 14.294], [10.445, 3.09, 5.452], [4.702, 3.563, 6.011], [4.192, 3.012, 11.676], [2.806, 9.469, 10.068], [2.395, 4.896, 10.908], [4.531, 4.632, 9.458], [7.492, 2.509, 11.55], [4.361, 9.551, 10.568], [4.55, 9.689, 12.149], [9.201, 0.481, 9.844], [7.493, 2.953, 5.878], [1.113, 5.031, 13.678], [8.756, 7.685, 10.664], [0.16, 8.713, 9.225], [6.455, 2.737, 14.717], [9.209, 6.753, 8.244], [0.376, 6.528, 6.426], [5.028, 0.92, 8.494], [8.512, 9.878, 12.266], [9.854, 1.72, 8.908], [5.696, 10.062, 7.994], [9.309, 6.097, 6.796], [1.32, 4.409, 7.407], [6.374, 1.227, 15.241], [7.314, 10.258, 22.148], [9.04, 3.62, 20.293], [2.061, 2.523, 23.914], [5.565, 3.894, 22.439], [2.391, 10.317, 16.573], [8.816, 8.459, 16.151], [3.816, 6.478, 23.542], [1.984, 8.998, 20.32], [2.064, 3.893, 22.441], [5.359, 9.939, 17.658], [9.064, 9.145, 22.441], [3.824, 0.852, 18.313], [5.567, 5.333, 23.965], [7.443, 2.258, 19.749], [0.17, 7.869, 19.786], [7.313, 7.733, 21.957], [0.316, 6.48, 23.542], [0.312, 7.732, 21.957], [9.064, 7.774, 23.914], [5.524, 8.578, 20.302], [2.06, 10.291, 18.642], [5.566, 0.083, 23.964], [3.126, 1.884, 16.602], [0.019, 6.642, 15.342], [7.39, 3.625, 18.121], [1.432, 1.874, 17.851], [2.062, 7.773, 23.916], [10.349, 0.1, 15.787], [2.064, 9.144, 22.443], [7.316, 6.479, 23.541], [3.809, 7.732, 21.958], [3.458, 3.529, 15.468], [0.315, 1.23, 23.539], [0.314, 10.257, 22.151], [0.479, 2.524, 19.632], [5.424, 5.021, 16.432], [9.057, 1.296, 18.9], [10.201, 6.909, 17.974], [0.311, 2.481, 21.955], [2.082, 1.258, 14.715], [9.125, 6.527, 20.197], [8.94, 5.18, 18.778], [7.391, 7.932, 19.86], [9.064, 0.083, 23.965], [3.808, 2.481, 21.955], [5.554, 4.758, 18.505], [0.316, 5.009, 22.152], [2.065, 0.082, 23.965], [2.132, 3.664, 20.237], [5.562, 2.524, 23.91], [6.914, 6.139, 19.05], [3.606, 7.66, 19.9], [2.067, 5.331, 23.966], [3.815, 1.23, 23.54], [9.062, 2.524, 23.91], [3.815, 5.008, 22.151], [5.562, 7.774, 23.913], [9.065, 3.895, 22.439], [2.735, 5.827, 16.482], [7.315, 1.231, 23.538], [3.814, 10.257, 22.151], [2.041, 1.148, 20.158], [3.698, 8.902, 18.372], [5.564, 9.145, 22.44], [3.909, 2.195, 19.846], [7.31, 2.484, 21.954], [5.578, 3.631, 20.25], [9.013, 10.303, 17.373], [9.066, 5.333, 23.965], [9.028, 9.04, 20.371], [7.316, 5.01, 22.149], [5.287, 8.834, 16.084], [0.205, 9.486, 18.36], [2.166, 5.026, 18.422], [5.85, 1.135, 19.573], [1.792, 6.614, 19.718], [8.806, 9.151, 14.128], [1.67, 8.991, 14.442], [7.292, 9.304, 18.269], [6.249, 0.384, 13.882], [6.27, 5.04, 10.215], [5.041, 1.049, 16.224], [9.546, 3.012, 9.836], [1.97, 6.87, 14.62], [4.148, 5.979, 19.044], [5.755, 1.598, 12.15], [7.432, 4.144, 15.871], [4.757, 9.008, 14.13], [1.666, 3.026, 13.712], [3.864, 3.399, 18.16]]}, "structure_after_r2SCAN": {"cell_angstrom": [10.5, 10.5, 29.0], "elements": "Si O O Si Si O O O O Si O O O Si O Si O Si O O O O Si O Si Si Si Si O O Si O O O Si Si Si Si O O O O Si O O O Si O O O O O O O O Si O O O O O O O O O Si O Si O Si O Si O O O Hf O O Hf O Hf Hf Hf O O Hf Hf O Hf O O O Hf O Hf O O O O O Hf Hf O O Hf O Hf O O O O O O Hf Hf O O Hf O O O O O Hf O Hf O O O Hf O Hf O O O Hf Hf O O Hf O O O O O Yb O O Hg O O O Hg O O Yb O Yb Yb Hg Hg O", "tags": "011110101110101011011100011100110011010010000101001111111101111000100001212211212121211222211211112122212211112111122122121122222212211212112121111111111111111111", "positions_angstrom": [[6.169, 8.598, 8.415], [0.446, 9.899, 11.485], [9.87, 1.657, 11.992], [9.537, 0.222, 11.358], [1.437, 10.904, 15.082], [3.147, 6.063, 6.656], [8.084, 5.102, 10.883], [7.966, 6.501, 5.913], [5.263, 8.453, 9.816], [10.032, 5.128, 13.531], [9.376, 4.526, 14.832], [3.481, 0.656, 8.076], [0.142, 4.858, 18.209], [1.668, 5.991, 7.346], [9.259, 6.436, 12.854], [1.436, 3.488, 6.047], [8.379, 6.408, 16.524], [1.28, 8.986, 10.464], [7.749, 8.847, 8.606], [7.685, 1.602, 16.14], [5.026, 0.676, 10.136], [1.688, 7.571, 11.228], [9.06, 3.06, 6.393], [9.16, 4.525, 7.037], [2.323, 1.757, 8.263], [3.508, 3.861, 10.369], [9.071, 2.985, 11.39], [1.515, 6.192, 10.364], [2.502, 4.258, 5.034], [5.231, 5.897, 5.256], [9.115, 8.107, 9.141], [10.478, 5.821, 10.48], [0.892, 1.212, 8.785], [1.892, 6.64, 8.826], [9.118, 6.26, 11.251], [9.475, 7.598, 16.267], [6.396, 6.218, 6.4], [4.002, 5.662, 15.357], [6.425, 4.864, 7.337], [9.197, 1.808, 7.426], [9.863, 4.034, 12.325], [5.918, 7.503, 7.256], [6.14, 3.351, 6.76], [2.119, 2.193, 6.711], [5.834, 2.175, 7.83], [2.804, 2.821, 9.353], [3.899, 4.96, 5.683], [3.985, 6.562, 14.018], [10.445, 3.09, 5.452], [4.702, 3.563, 6.011], [4.132, 3.101, 11.659], [2.79, 9.567, 10.17], [2.39, 4.943, 10.899], [4.503, 4.689, 9.408], [7.487, 2.627, 11.452], [4.378, 9.619, 10.614], [4.651, 9.829, 12.174], [9.157, 0.493, 9.773], [7.493, 2.953, 5.878], [1.13, 5.475, 13.515], [8.7, 7.697, 10.649], [0.163, 8.715, 9.24], [6.413, 3.269, 14.455], [9.209, 6.753, 8.244], [0.376, 6.528, 6.426], [5.028, 0.92, 8.494], [8.288, 10.032, 12.111], [9.854, 1.72, 8.908], [5.696, 10.062, 7.994], [9.309, 6.097, 6.796], [1.32, 4.409, 7.407], [6.388, 1.815, 15.155], [7.286, 10.964, 21.885], [8.999, 4.33, 20.061], [2.032, 3.229, 23.651], [5.536, 4.6, 22.175], [2.384, 10.975, 16.425], [8.754, 9.076, 16.055], [3.788, 7.184, 23.278], [1.948, 9.665, 20.101], [2.036, 4.599, 22.178], [5.358, 10.63, 17.747], [9.035, 9.85, 22.178], [3.773, 1.547, 18.202], [5.539, 6.038, 23.702], [7.429, 2.938, 19.518], [0.144, 8.536, 19.554], [7.284, 8.438, 21.694], [0.288, 7.185, 23.278], [0.283, 8.437, 21.694], [9.036, 8.48, 23.651], [5.508, 9.318, 19.961], [2.022, 10.969, 18.461], [5.538, 0.789, 23.701], [3.134, 2.497, 16.392], [0.023, 7.356, 15.119], [7.374, 4.289, 17.924], [1.438, 2.579, 17.637], [2.033, 8.479, 23.653], [10.382, 0.618, 15.542], [2.035, 9.849, 22.179], [7.288, 7.185, 23.277], [3.781, 8.437, 21.695], [3.518, 4.09, 15.173], [0.286, 1.936, 23.276], [0.286, 10.963, 21.888], [0.399, 3.185, 19.365], [5.452, 5.602, 16.183], [9.119, 2.016, 18.714], [10.135, 7.539, 17.769], [0.282, 3.187, 21.692], [2.17, 1.829, 14.536], [9.089, 7.212, 19.97], [8.906, 5.855, 18.554], [7.397, 8.609, 19.607], [9.036, 0.788, 23.701], [3.779, 3.187, 21.692], [5.543, 5.446, 18.244], [0.288, 5.714, 21.888], [2.037, 0.788, 23.702], [2.148, 4.354, 19.973], [5.533, 3.23, 23.647], [6.91, 6.825, 18.77], [3.56, 8.315, 19.656], [2.039, 6.037, 23.703], [3.786, 1.936, 23.276], [9.033, 3.23, 23.647], [3.786, 5.714, 21.888], [5.534, 8.48, 23.65], [9.036, 4.601, 22.176], [2.753, 6.382, 16.19], [7.287, 1.937, 23.274], [3.785, 10.963, 21.888], [1.94, 1.846, 19.96], [3.611, 9.596, 18.194], [5.535, 9.851, 22.177], [3.743, 2.992, 19.61], [7.281, 3.189, 21.691], [5.537, 4.288, 19.98], [9.047, 10.973, 17.162], [9.037, 6.039, 23.701], [9.024, 9.714, 20.141], [7.287, 5.716, 21.886], [5.449, 9.475, 16.189], [0.186, 10.142, 18.158], [2.148, 5.681, 18.15], [5.943, 1.748, 19.223], [1.772, 7.3, 19.428], [8.592, 9.621, 14.058], [1.816, 9.56, 14.278], [7.384, 10.038, 18.107], [6.278, 0.765, 13.932], [6.289, 5.008, 10.161], [5.09, 1.687, 16.175], [9.608, 3.045, 9.802], [1.939, 7.403, 14.322], [4.138, 6.659, 18.783], [5.796, 1.677, 12.095], [7.523, 4.558, 15.71], [4.767, 9.322, 14.271], [2.158, 3.564, 13.235], [3.831, 4.104, 17.883]]}, "run_times": ["melt and quench of 2 cells with the learned potential PET-MAD, 64 runs (162 atoms): 2,066 to 5,110 s each on 4 vCPUs (AMD EPYC, Intel Xeon).", "r²SCAN relaxation in VASP, 114 runs (162 atoms): 1,235 to 19,064 s each on 16 vCPUs (AMD EPYC, Intel Xeon).", "HSE06 single point in VASP, 3 runs (162 atoms): 1,603 to 1,974 s each on 16 vCPUs (AMD EPYC)."]}